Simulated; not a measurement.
{"formula": "NiRhPt2", "space_group": "P4/mmm", "property": "electric field gradients and quadrupole couplings", "method": {"name": "r²SCAN", "program": "our DFT code", "known_error": "These runs use our DFT code's usual PAW data, as the ground state did."}, "notes": ["The gradients are for atoms at rest. Vzz is the tensor's principal value of largest size. A coupling is the size of eQVzz/h, for the isotope's tabulated quadrupole moment Q (Stone, IAEA, INDC(NDS)-0833, 2021).", "Spin–orbit coupling is left out, which can move the gradients at and beside Pt. In our tests it moved some heavy elements' by next to nothing, and Bi's in Bi₂Se₃ by over half.", "We haven't compared a gradient at Pt with measurement, so the known error doesn't cover it.", "The gradients are those of the magnetic state, whose order, uneven filling of the orbitals or slight distortion can give a site a gradient or an asymmetry that the structure's symmetry forbids. Where it makes a site's atoms differ, the largest is given. An NQR line leaves out the hyperfine field of that order, which would split it.", "The remaining notes are on the crystal's structure and ground state.", "r²SCAN can give a metal moments that are too large, or that the real one lacks, and can choose the wrong order."], "caution": "Some of these results are doubtful; see the notes after them.", "values": {"sites": {"Ni": {"Vzz_1e21_V_per_m2": 1.06, "asymmetry": 0.0, "isotope": "61Ni", "quadrupole_coupling_size_MHz": 4.14, "highest_NQR_line_MHz": 2.07}, "Rh": {"Vzz_1e21_V_per_m2": -1.06, "asymmetry": 0.0}, "Pt": {"Vzz_1e21_V_per_m2": -4.2, "asymmetry": 0.42, "Vzz_axis": "at right angles to c"}}}, "structure": {"cell": {"a": 3.817, "c": 3.812}, "sites": [["Ni", "1a", 0, 0, 0], ["Rh", "1c", 0.5, 0.5, 0], ["Pt", "2e", 0, 0.5, 0.5]], "relaxed_in": "r²SCAN", "starting_structure": "a calculated one from the Alexandria database"}, "ground_state": {"method": "r²SCAN", "program": "our DFT code", "energy_above_hull_meV_per_atom": 29, "magnetic_order": "ferromagnetic"}, "notes_on_the_results": {"notes": ["By Löwdin's projections in our DFT code, Pt's d orbitals hold 8.92 electrons, and dxy + dx²−y² − (dxz + dyz)/2 − dz² is +0.06, with z along the axis of Vzz. These counts move charge from anions to cations, so they compare only between sites with like neighbours, and to about 0.03 electron. A positive imbalance makes Vzz more positive, but uneven p orbitals, which aren't counted, often outweigh it.", "The gradient at Pt is what is left of large parts that cancel.", "The gradient at Ni is less sure than the known error says. In our repeats of gradients over 0.3 × 10²¹ V/m² that passed our other checks, our DFT code's and VASP's sizes differed by over a quarter at 17 of 48 sites of Ni, against 4% of the sites of most other elements.", "At Ni and Rh, a coarser mesh of k-points may change the gradient by up to a quarter, or by 0.04 × 10²¹ V/m² where it is small.", "The remaining notes are on the crystal's structure and ground state.", "Another structure of this formula, one built by analogy with a form of CoNiPt₂, in space group P4/mmm too but with its atoms arranged differently, lies 10 meV per atom below the crystal."]}, "run_times": {"this_property": ["Our DFT code, r²SCAN single point with electric field gradients (4 atoms, 17,640 k-points, spin-polarised): 84 s on 16 vCPUs (Intel Xeon).", "Our DFT code, r²SCAN single point with electric field gradients on a coarser k-mesh as a check (4 atoms, 6,750 k-points, spin-polarised): 2.3 min on 4 vCPUs (Intel Xeon).", "Our DFT code, r²SCAN single point (4 atoms, 4,050 k-points, spin-polarised): 2.1 min on 4 vCPUs (Intel Xeon).", "Together these used 40 vCPU-minutes."]}}